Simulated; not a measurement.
{"formula": "Ba6AsSe2Br3", "space_group": "C2/m", "property": "band gap", "method": {"name": "HSE06, without phonons or spin–orbit coupling", "program": "dft", "known_error": "In our tests HSE06 closed several narrow gaps, of up to 0.3 eV, and an optical one of 0.75 eV. A zero can also be false where the real crystal has a lower symmetry."}, "notes": ["The calculation keeps the crystal's symmetry, so it could miss a gap that needs orbitals or charges to order, or atoms to pair."], "structure": {"cell": {"a": 8.114, "b": 14.046, "c": 8.074, "beta": 109.59}, "sites": [["Ba", "4i", 0.2521, 0, 0.7688], ["Ba", "8j", 0.2413, 0.1645, 0.2305], ["As", "2a", 0, 0, 0], ["Se", "4g", 0, 0.3334, 0], ["Br", "2d", 0, 0.5, 0.5], ["Br", "4h", 0, 0.1674, 0.5]], "relaxed_in": "r²SCAN+rVV10", "starting_structure": "a calculated one from the Alexandria database"}, "values": {"band_gap_eV": 0.0}, "ground_state": {"method": "r²SCAN+rVV10", "program": "dft", "energy_above_hull_meV_per_atom": 0, "band_gap_eV": 0.0, "magnetic_order": "none"}, "run_times": {"this_property": ["HSE06 single point with band energies (12 atoms, 36 k-points, bands at 8 k-points): 33 s on 32 vCPUs (Intel Xeon)."]}}